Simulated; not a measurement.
{"formula": "In5As3Se3", "space_group": "Pmm2", "property": "orbital make-up of the electronic states", "method": {"name": "r²SCAN+rVV10, with Löwdin's projections of the states", "program": "our DFT code", "known_error": "In our tests on 61 crystals, our DFT code and VASP agreed within 0.05 eV on a centre and 1 point on a share nine times in ten, but another choice of orbitals often changes a share by 10 to 60% of itself, and typically moves a centre by 0.1 eV, or by 0.3 for an early metal's d and 0.7 for a metal's p."}, "notes": ["Our DFT code projects the states on free atoms' orbitals, made orthogonal by Löwdin's method, and our own script averages over energy, so counts and shares are approximate.", "A shell's centre is the mean energy of the middle 80% of its filled states, over all its element's atoms, and its marks are the means around their 10% and 90% points. Its count includes its share of the bonds, so a formally empty shell has one too.", "Energies are from the valence-band top, and states are counted down to −17 eV. A shell may have gaps between its marks, so its centre is a mean and needn't be a level. Weight in a distant band can pull a mark far out, and the centre too.", "The shares of the highest filled and the lowest empty state are means over any states that are degenerate with them. Those within 0.3 eV can differ, since a flatter band nearby can outweigh that state.", "The rest of the states lies in shells that aren't named, such as most elements' outer s, or in no orbital, as between the atoms.", "These states are calculated without spin–orbit coupling, which would split In 5p and Se 4p."], "caution": "Some of these results are doubtful; see the notes after them.", "structure": {"cell": {"a": 4.221, "b": 12.622, "c": 5.993}, "sites": [["In", "1a", 0, 0, 0], ["In", "2g", 0, 0.3454, 0.0093], ["In", "2h", 0.5, 0.1721, 0.5038], ["As", "1c", 0.5, 0, 0.2573], ["As", "2g", 0, 0.1735, 0.7608], ["Se", "1b", 0, 0.5, 0.7416], ["Se", "2h", 0.5, 0.351, 0.2812]], "relaxed_in": "r²SCAN+rVV10", "starting_structure": "a calculated one, made by putting other elements into a structure from the Materials Project or the Crystallography Open Database and relaxing it with the learned potential PET-OMat"}, "values": {"filled_shells": {"In 5s": {"electrons_per_atom": 1.0, "centre_eV": -6.1, "lower_mark_eV": -11.8, "upper_mark_eV": -3.6}, "In 5p": {"electrons_per_atom": 1.6, "centre_eV": null, "lower_mark_eV": null, "upper_mark_eV": -1.5}, "As 4s": {"electrons_per_atom": 1.5, "centre_eV": -10.83, "lower_mark_eV": -12.7, "upper_mark_eV": -7.4}, "As 4p": {"electrons_per_atom": 3.8, "centre_eV": -2.77, "lower_mark_eV": -5.8, "upper_mark_eV": -1.1}, "Se 4p": {"electrons_per_atom": 4.5, "centre_eV": -2.48, "lower_mark_eV": -5.3, "upper_mark_eV": -0.8}}, "shares_within_0.3_eV_of_the_valence_band_top_percent": {"Se 4p": 93, "In 5p": 3, "As 4p": 3, "the rest": 1}, "shares_within_0.3_eV_of_the_conduction_band_bottom_percent": {"In 5s": 46, "Se 4p": 24, "As 4s": 13, "As 4p": 6, "In 5p": 4, "the rest": 8}, "shares_of_the_highest_filled_state_percent": {"Se 4p": 97, "In 5p": 1, "the rest": 1}, "shares_of_the_lowest_empty_state_percent": {"In 5s": 51, "Se 4p": 23, "As 4s": 15, "In 5p": 1, "As 4p": 1, "the rest": 8}}, "ground_state": {"method": "r²SCAN+rVV10", "program": "our DFT code", "energy_above_hull_meV_per_atom": 15, "magnetic_order": "none"}, "notes_on_the_results": {"notes": ["Part of In 5p lies far down, among the s bands, which pull its lower mark down to −12.0 eV, and can pull its centre too, which comes out at −4.61 eV, so neither is given as a value.", "At the conduction-band bottom the band is so light that few k-points lie near it, so the shares within 0.3 eV of it may be off by 10 points.", "The remaining notes are on the crystal's structure and ground state.", "In r²SCAN+rVV10, a gap as narrow as this crystal's is often half the real one, or less."]}, "run_times": {"this_property": ["Our DFT code, r²SCAN+rVV10 single point with density of states (11 atoms, 105 k-points, 650-point k-mesh for the density of states): 36 s on 16 vCPUs (AMD EPYC)."]}}